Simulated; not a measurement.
{"formula": "ScTiRuRh", "space_group": "P4mm", "property": "Bader charges", "method": {"name": "r²SCAN, with Bader's analysis of the density", "program": "our DFT code", "known_error": "In our tests on over 100 crystals, our DFT code's and VASP's mean charges of an element differed by 0.01 e in the median, and by about 0.3 e at most, in perchlorates, where our DFT code's match a calculation with all the electrons."}, "notes": ["A Bader charge is not an oxidation state: in a salt it's usually smaller, and in an alloy it also counts how the atoms share the space.", "Our own script averages the atoms' charges, and gives any maximum of the density on a bond between two like atoms of a non-metal or metalloid to those atoms.", "Electrons between the atoms, as in an electride, count as an atom's unless the density has a maximum there."], "structure": {"cell": {"a": 3.13, "c": 6.319}, "sites": [["Sc", "1a", 0, 0, 0], ["Ti", "1a", 0, 0, 0.4909], ["Ru", "1b", 0.5, 0.5, 0.2658], ["Rh", "1b", 0.5, 0.5, 0.7353]], "relaxed_in": "r²SCAN", "starting_structure": "a calculated one from the Alexandria database"}, "values": {"mean_charges_e": {"Sc": 1.53, "Ti": 1.47, "Ru": -1.53, "Rh": -1.47}, "mean_basin_volumes_Å3": {"Sc": 9.9, "Ti": 9.4, "Ru": 21.3, "Rh": 21.4}}, "ground_state": {"method": "r²SCAN", "program": "our DFT code", "energy_above_hull_meV_per_atom": 76, "magnetic_order": "none"}, "run_times": {"this_property": ["Our DFT code, r²SCAN single point with Bader charges (4 atoms, 3,388 k-points): 18 s on 4 vCPUs (AMD EPYC)."]}}